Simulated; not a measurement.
{"formula": "Sr2Pd3InAs4", "space_group": "P-4m2", "property": "relaxed structure and formation energy", "method": {"name": "r²SCAN", "program": "dft", "known_error": "On compounds other than oxides and halides in our tests, it missed measured formation enthalpies by 0.06 eV per atom and volumes by 1.6% on average. Its competing phases and elements may have used any of our builds. Put on one zero, their energies agreed within 0.13 meV per atom in nine of ten, but about one magnetic run in fifty ended in another state."}, "notes": ["A learned potential took the relaxation's first steps, and DFT finished it. No distortion of lower symmetry was looked for, except any that an order of spins or orbitals brings, so the crystal may be unstable against one.", "The hull is built from a list of measured and predicted phases of these elements, in the same method. Most of those were relaxed by a learned potential and then loosely by DFT, which in a few left the potential's cell as it was.", "In our tests the cohesive energies of 22 transition metals missed by 0.4 eV per atom on average, and a compound carries its elements' errors in proportion.", "The states at the Fermi level are averaged over about 0.1 eV.", "A label such as Pd1 counts that element's sites, in the structure's order.", "Our list of phases has no other structure of this formula, so none was compared."], "structure": {"cell": {"a": 4.438, "c": 10.754}, "sites": [["Sr", "2g", 0, 0.5, 0.2666], ["Pd", "1a", 0, 0, 0], ["Pd", "2g", 0, 0.5, 0.615], ["In", "1b", 0.5, 0.5, 0], ["As", "1c", 0.5, 0.5, 0.5], ["As", "1d", 0, 0, 0.5], ["As", "2g", 0, 0.5, 0.8487]], "relaxed_in": "r²SCAN", "before_relaxation": {"source": "a calculated one from the Alexandria database", "space_group": "P-4m2", "cell": {"a": 4.479, "c": 10.829}, "sites": [["Sr", "2g", 0, 0.5, 0.2651], ["Pd", "1a", 0, 0, 0], ["Pd", "2g", 0, 0.5, 0.6156], ["In", "1b", 0.5, 0.5, 0], ["As", "1c", 0.5, 0.5, 0.5], ["As", "1d", 0, 0, 0.5], ["As", "2g", 0, 0.5, 0.8487]]}}, "values": {"formation_energy_eV_per_atom": -0.765, "energy_above_hull_meV_per_atom": 74, "cohesive_energy_eV_per_atom": 3.74, "band_gap_eV": 0.0, "states_at_fermi_level_per_eV_per_atom": 0.44, "unenhanced_sommerfeld_coefficient_mJ_per_K2_per_mol_of_atoms": 1.03, "density_g_per_cm3": 7.13, "volume_Å3_per_atom": 21.18, "magnetic_order": "none", "dimensions_of_bonding": 3, "is_polar": false, "nearest_neighbours_Å": {"Pd–As": 2.51, "In–As": 2.75, "Sr–As": 3.35}, "neighbours": {"Sr": "8 As (4 at 3.35 and 4 at 3.37 Å) and 4 Pd at 3.39 Å", "Pd1": "4 As at 2.75 Å and 4 In at 3.14 Å [PdAs₄ tetrahedron]", "Pd2": "5 As (1 at 2.51 and 4 at 2.54 Å) [distorted PdAs₅ square pyramid]", "In": "4 As at 2.75 Å and 4 Pd at 3.14 Å [InAs₄ tetrahedron]", "As1 and As2": "4 Pd at 2.54 Å and 4 Sr at 3.35 Å", "As3": "3 Pd (1 at 2.51 and 2 at 2.75 Å), 2 In at 2.75 Å and 4 Sr at 3.37 Å"}, "shortest_distances_of_other_pairs_Å": {"Sr–In": 3.63, "Pd–Pd": 4.0}, "lowest_mixture_of_other_formulas": [{"formula": "Sr2Pd3As3", "space_group": "Immm", "share_of_atoms": 0.8, "formation_energy_eV_per_atom": -0.951, "structure_is_by_analogy": true}, {"formula": "InAs", "space_group": "F-43m", "share_of_atoms": 0.2, "formation_energy_eV_per_atom": -0.39, "structure_is_from": "the Materials Project"}], "energy_above_that_mixture_meV_per_atom": 74}, "notes_on_the_results": {"notes": ["Through its 8 As, Sr shares faces with 4 Sr and 5 Pd, edges with 4 Sr, 2 Pd and 2 In, and corners with 4 Sr, 8 Pd and 4 In. Through its 4 As, Pd1 shares edges with 4 Sr and 4 In, and corners with 8 Sr and 8 Pd (Pd–As–Pd 107 to 126°). Through its 5 As, Pd2 shares faces with 5 Sr, edges with 4 Pd, and corners with 4 Sr, 6 Pd (Pd–As–Pd 122 to 126°) and 2 In. Through its 4 As, In shares edges with 4 Sr and 4 Pd, and corners with 8 Sr, 4 Pd and 4 In (In–As–In 107°).", "The formation energy is relative to fcc Sr (ferromagnetic in r²SCAN, unlike the real metal; the moments lower that metal by about 8 meV per Sr atom), fcc Pd (ferromagnetic in r²SCAN, unlike the real metal; the moments lower that metal by about 10 meV per Pd atom), tetragonal In and black As (not its usual form).", "No lower state came from starting with parallel or opposed spins."]}, "run_times": {"relaxation_and_ground_state": ["The learned potential PET-MAD, first guess at the structure, which DFT may not use (10 atoms): 11 s on 4 vCPUs (Intel Xeon).", "r²SCAN single point, 10 runs: from 15 s (10 atoms, 144 k-points, light settings) to 49 s (20 atoms, 72 k-points, spin-polarised, light settings) on 4 vCPUs (AMD EPYC), summing to 4.7 min.", "r²SCAN single point (20 atoms, 72 k-points, spin-polarised, light settings): 20 s on 16 vCPUs (AMD EPYC).", "r²SCAN relaxation (10 atoms, 196 k-points, 5 steps): 13 s on 16 vCPUs (AMD EPYC).", "r²SCAN single point with band energies (10 atoms, 200 k-points, bands at 121 k-points): 13 s on 16 vCPUs (AMD EPYC).", "Together these used 32 vCPU-minutes."]}}